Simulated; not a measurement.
{"formula": "BaFeIrAs2", "space_group": "I-4m2", "property": "orbital make-up of the electronic states", "method": {"name": "r²SCAN, with Löwdin's projections of the states", "program": "our DFT code", "known_error": "In our tests on 61 crystals, our DFT code and VASP agreed within 0.05 eV on a centre and 1 point on a share nine times in ten, but another choice of orbitals often changes a share by 10 to 60% of itself, and typically moves a centre by 0.1 eV, or by 0.3 for an early metal's d and 0.7 for a metal's p."}, "notes": ["Our DFT code projects the states on free atoms' orbitals, made orthogonal by Löwdin's method, and our own script averages over energy, so counts and shares are approximate.", "A shell's centre is the mean energy of the middle 80% of its filled states, over all its element's atoms, and its marks are the means around their 10% and 90% points. Its count includes its share of the bonds, so a formally empty shell has one too.", "Energies are from the Fermi level, and states are counted down to −12 eV, or −17 for Ba 5p, As 4s and As 4p. A shell may have gaps between its marks, so its centre is a mean and needn't be a level. Weight in a distant band can pull a mark far out, and the centre too.", "Densities of states are of both spins, and are converged to about 5%, except beside narrow peaks and in dips. Those at the Fermi level are averaged over about 0.1 eV, so beside a steep edge they take in its tail.", "The rest of the states lies in shells that aren't named, such as most elements' outer s, or in no orbital, as between the atoms. Most metals' empty p shells aren't projected on, so their neighbours' counts and shares take in part of that weight.", "The empty d shell of Ba is projected on for the shares, and not for the counts.", "The d shell of Ba is wide enough to take in part of the neighbours' states, so its weight at the Fermi level can be too high.", "These states are calculated without spin–orbit coupling, which would split Ba 5p and Ir 5d.", "The remaining notes are on the crystal's structure and ground state.", "r²SCAN puts the magnetic metals Cr, Fe and Co too low in energy beside many of their compounds, so one that has been made can seem unstable, most of all where that element is among its competing phases.", "r²SCAN can give a metal moments that are too large, or that the real one lacks, and can choose the wrong order."], "values": {"filled_shells": {"Ba 5p": {"electrons_per_atom": 6.0, "centre_eV": -14.25, "lower_mark_eV": -14.7, "upper_mark_eV": -13.3}, "Fe 3d": {"electrons_per_atom": 6.7, "centre_eV": -3.18, "lower_mark_eV": -5.1, "upper_mark_eV": -1.0}, "Ir 5d": {"electrons_per_atom": 8.1, "centre_eV": -3.38, "lower_mark_eV": -5.6, "upper_mark_eV": -1.1}, "As 4s": {"electrons_per_atom": 1.7, "centre_eV": -11.89, "lower_mark_eV": -13.2, "upper_mark_eV": -7.0}, "As 4p": {"electrons_per_atom": 4.0, "centre_eV": -4.14, "lower_mark_eV": -6.1, "upper_mark_eV": -1.3}}, "states_at_the_fermi_level_per_eV_per_atom": 0.65, "mean_states_per_eV_per_atom_in_ranges_from_the_fermi_level": {"−1.5 to 0 eV": 0.58, "−0.3 to 0 eV": 0.52, "0 to 0.3 eV": 0.93, "0 to 1.5 eV": 0.79}, "shares_at_the_fermi_level_percent": {"Fe 3d": 32, "Ir 5d": 26, "As 4p": 20, "Ba 5d": 13, "As 4s": 1, "the rest": 8}, "states_at_the_fermi_level_per_eV_per_atom_of_its_element": {"Ba 5d": 0.42, "Fe 3d": 1.03, "Ir 5d": 0.83, "As 4s": 0.023, "As 4p": 0.32}}, "structure": {"cell": {"a": 4.046, "c": 13.026}, "sites": [["Ba", "2a", 0, 0, 0], ["Fe", "2c", 0, 0.5, 0.25], ["Ir", "2d", 0, 0.5, 0.75], ["As", "4e", 0, 0, 0.3557]], "relaxed_in": "r²SCAN", "starting_structure": "a calculated one, made by putting other elements into a structure from the Materials Project or the Crystallography Open Database and relaxing it with the learned potential PET-OMat"}, "ground_state": {"method": "r²SCAN", "program": "our DFT code", "energy_above_hull_meV_per_atom": 62, "magnetic_order": "antiferromagnetic"}, "notes_on_the_results": {"notes": ["Within 1.5 eV of the Fermi level the density of states, per eV and atom and averaged over about 0.1 eV, is highest (1.19) at −1.15 eV. It stays above half of that from −1.48 to −0.88 eV. Within 1.5 eV of the Fermi level it is lowest (0.13) at −0.45 eV."]}, "run_times": {"this_property": ["Our DFT code, r²SCAN single point with density of states, 2 runs (10 atoms, 294 k-points, 2,028-point k-mesh for the density of states, spin-polarised): 2.7 min each on 16 vCPUs (AMD EPYC).", "Of these, the runs added for the analysis of the shells (methods run: r²SCAN) used 43 vCPU-minutes.", "Of these, the runs added for the analysis of the Fermi level (methods run: r²SCAN) used 43 vCPU-minutes.", "A calculation may also rest on runs that weren't added for it."]}}